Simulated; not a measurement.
{"series": "Ions by the loss of Me from SiMe2(NH2)ₙ, in the gas", "what_changes": "the number of NH2 ligands, n", "about": "These values are gathered from the members' own records, and the series may have further members that aren't given here. A pair of members is compared in the methods that have both. The methods disagree on it if two put it in opposite orders, each by more than any stated margin, and it's otherwise too close to tell if one is within that margin. Signs are counted likewise. A percentage is null where the mean size is within the margin. Agreement between methods doesn't show that they're right.", "quantities": [{"quantity": "the threshold at 0 K of dissociative attachment, with the electron on what is lost, in eV", "methods_and_checks": ["A threshold is the least energy that an electron has to bring for the parts at rest, with no barrier or resonance calculated, and a negative one means that the step gives out energy. Single points in PySCF, in a triple-zeta basis with diffuse functions (quadruple zeta for CCSD(T)), on ωB97X-D3(BJ) structures, with a shared spin–orbit shift and, unless the value is vertical, zero-point energy. A member may never have been made. Each ion has the lowest form that any start reached. Other isomers weren't searched for, and may lie lower. Thresholds of attachment aren't checked against measurements."], "members": [{"member": "e⁻ + SiMe2 → SiMe + CH3⁻", "ωB97M-V": 3.17, "PBE0-D3(BJ)": 3.13, "r²SCAN-D4": 3.04, "B2GP-PLYP-D3(BJ)": 3.11, "CCSD(T)": 3.08}, {"member": "e⁻ + SiMe2(NH2) → SiMe(NH2) + CH3⁻", "ωB97M-V": 1.91, "PBE0-D3(BJ)": 2.28, "r²SCAN-D4": 2.3, "B2GP-PLYP-D3(BJ)": 2.12, "CCSD(T)": 1.98}, {"member": "e⁻ + SiMe2(NH2)2 → SiMe(NH2)2 + CH3⁻", "ωB97M-V": 3.98, "PBE0-D3(BJ)": 3.87, "r²SCAN-D4": 3.76, "B2GP-PLYP-D3(BJ)": 3.92, "CCSD(T)": 3.91}], "agreement": {"margin": 0.05, "all methods": {"on_each_member's_sign": {"agree": 3, "disagree": 0}, "on_each_pair's_order": {"agree": 3, "disagree": 0}}, "PBE0-D3(BJ) against ωB97M-V": {"on_each_member's_sign": {"agree": 3, "disagree": 0}, "on_each_pair's_order": {"agree": 3, "disagree": 0}, "mean_difference": 0.0733, "mean_absolute_difference_as_percent_of_the_mean_size": 5.7, "mean_absolute_difference_in_changes_between_members_as_percent_of_their_mean_size": 23.2}, "r²SCAN-D4 against ωB97M-V": {"on_each_member's_sign": {"agree": 3, "disagree": 0}, "on_each_pair's_order": {"agree": 3, "disagree": 0}, "mean_difference": 0.0133, "mean_absolute_difference_as_percent_of_the_mean_size": 8.2, "mean_absolute_difference_in_changes_between_members_as_percent_of_their_mean_size": 29.5}, "B2GP-PLYP-D3(BJ) against ωB97M-V": {"on_each_member's_sign": {"agree": 3, "disagree": 0}, "on_each_pair's_order": {"agree": 3, "disagree": 0}, "mean_difference": 0.03, "mean_absolute_difference_as_percent_of_the_mean_size": 3.6, "mean_absolute_difference_in_changes_between_members_as_percent_of_their_mean_size": 13.0}, "CCSD(T) against ωB97M-V": {"on_each_member's_sign": {"agree": 3, "disagree": 0}, "on_each_pair's_order": {"agree": 3, "disagree": 0}, "mean_difference": -0.03, "mean_absolute_difference_as_percent_of_the_mean_size": 2.5, "mean_absolute_difference_in_changes_between_members_as_percent_of_their_mean_size": 7.7}}}, {"quantity": "the threshold at 0 K of dissociative ionisation, in eV", "methods_and_checks": ["A threshold is the least energy that an electron has to bring for the parts at rest, with no barrier or resonance calculated, and a negative one means that the step gives out energy. Single points in PySCF, in a triple-zeta basis with diffuse functions (quadruple zeta for CCSD(T)), on ωB97X-D3(BJ) structures, with a shared spin–orbit shift and, unless the value is vertical, zero-point energy. A member may never have been made. Each ion has the lowest form that any start reached. Other isomers weren't searched for, and may lie lower. The check that follows covers only the members that are marked as within it. On 16 measured thresholds of dissociative ionisation (of halomethanes, three hydrides and three carbonyls), ωB97M-V is off by a mean of 0.25 eV (2.1%), which passes the limit of 3% that was set beforehand, as do its trends."], "members": [{"member": "e⁻ + SiMe2 → SiMe⁺ + CH3 + 2 e⁻", "ωB97M-V": 10.01, "PBE0-D3(BJ)": 10.15, "r²SCAN-D4": 10.08, "B2GP-PLYP-D3(BJ)": 10.01, "CCSD(T)": 10.15}, {"member": "e⁻ + SiMe2(NH2) → SiMe(NH2)⁺ + CH3 + 2 e⁻", "ωB97M-V": 9.9, "PBE0-D3(BJ)": 9.96, "r²SCAN-D4": 9.82, "B2GP-PLYP-D3(BJ)": 9.87, "CCSD(T)": 10.0}, {"member": "e⁻ + SiMe2(NH2)2 → SiMe(NH2)2⁺ + CH3 + 2 e⁻", "ωB97M-V": 9.32, "PBE0-D3(BJ)": 9.27, "r²SCAN-D4": 9.14, "B2GP-PLYP-D3(BJ)": 9.24, "CCSD(T)": 9.39}], "agreement": {"margin": 0.05, "all methods": {"on_each_member's_sign": {"agree": 3, "disagree": 0}, "on_each_pair's_order": {"agree": 3, "disagree": 0}}, "PBE0-D3(BJ) against ωB97M-V": {"on_each_member's_sign": {"agree": 3, "disagree": 0}, "on_each_pair's_order": {"agree": 3, "disagree": 0}, "mean_difference": 0.05, "mean_absolute_difference_as_percent_of_the_mean_size": 0.9, "mean_absolute_difference_in_changes_between_members_as_percent_of_their_mean_size": 27.5}, "r²SCAN-D4 against ωB97M-V": {"on_each_member's_sign": {"agree": 3, "disagree": 0}, "on_each_pair's_order": {"agree": 3, "disagree": 0}, "mean_difference": -0.0633, "mean_absolute_difference_as_percent_of_the_mean_size": 1.1, "mean_absolute_difference_in_changes_between_members_as_percent_of_their_mean_size": 36.2}, "B2GP-PLYP-D3(BJ) against ωB97M-V": {"on_each_member's_sign": {"agree": 3, "disagree": 0}, "on_each_pair's_order": {"agree": 3, "disagree": 0}, "mean_difference": -0.0367, "mean_absolute_difference_as_percent_of_the_mean_size": 0.4, "mean_absolute_difference_in_changes_between_members_as_percent_of_their_mean_size": 11.6}, "CCSD(T) against ωB97M-V": {"on_each_member's_sign": {"agree": 3, "disagree": 0}, "on_each_pair's_order": {"agree": 3, "disagree": 0}, "mean_difference": 0.103, "mean_absolute_difference_as_percent_of_the_mean_size": 1.1, "mean_absolute_difference_in_changes_between_members_as_percent_of_their_mean_size": 10.1}}}, {"quantity": "the threshold at 0 K of dissociative attachment, with the electron on what remains, in eV", "methods_and_checks": ["A threshold is the least energy that an electron has to bring for the parts at rest, with no barrier or resonance calculated, and a negative one means that the step gives out energy. Single points in PySCF, in a triple-zeta basis with diffuse functions (quadruple zeta for CCSD(T)), on ωB97X-D3(BJ) structures, with a shared spin–orbit shift and, unless the value is vertical, zero-point energy. A member may never have been made. Each ion has the lowest form that any start reached. Other isomers weren't searched for, and may lie lower. Thresholds of attachment aren't checked against measurements."], "members": [{"member": "e⁻ + SiMe2 → SiMe⁻ + CH3", "ωB97M-V": 2.52, "PBE0-D3(BJ)": 2.16, "r²SCAN-D4": 1.91, "B2GP-PLYP-D3(BJ)": 2.31, "CCSD(T)": 2.3}, {"member": "e⁻ + SiMe2(NH2)2 → SiMe(NH2)2⁻ + CH3", "ωB97M-V": 3.21, "PBE0-D3(BJ)": 3.18, "r²SCAN-D4": 3.06, "B2GP-PLYP-D3(BJ)": 3.2, "CCSD(T)": 3.15}], "agreement": {"margin": 0.05, "all methods": {"on_each_member's_sign": {"agree": 2, "disagree": 0}, "on_each_pair's_order": {"agree": 1, "disagree": 0}}, "PBE0-D3(BJ) against ωB97M-V": {"on_each_member's_sign": {"agree": 2, "disagree": 0}, "on_each_pair's_order": {"agree": 1, "disagree": 0}, "mean_difference": -0.195, "mean_absolute_difference_as_percent_of_the_mean_size": 6.8, "mean_absolute_difference_in_changes_between_members_as_percent_of_their_mean_size": 47.8}, "r²SCAN-D4 against ωB97M-V": {"on_each_member's_sign": {"agree": 2, "disagree": 0}, "on_each_pair's_order": {"agree": 1, "disagree": 0}, "mean_difference": -0.38, "mean_absolute_difference_as_percent_of_the_mean_size": 13.3, "mean_absolute_difference_in_changes_between_members_as_percent_of_their_mean_size": 66.7}, "B2GP-PLYP-D3(BJ) against ωB97M-V": {"on_each_member's_sign": {"agree": 2, "disagree": 0}, "on_each_pair's_order": {"agree": 1, "disagree": 0}, "mean_difference": -0.11, "mean_absolute_difference_as_percent_of_the_mean_size": 3.8, "mean_absolute_difference_in_changes_between_members_as_percent_of_their_mean_size": 29.0}, "CCSD(T) against ωB97M-V": {"on_each_member's_sign": {"agree": 2, "disagree": 0}, "on_each_pair's_order": {"agree": 1, "disagree": 0}, "mean_difference": -0.14, "mean_absolute_difference_as_percent_of_the_mean_size": 4.9, "mean_absolute_difference_in_changes_between_members_as_percent_of_their_mean_size": 23.2}}}]}